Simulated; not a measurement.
{"series": "Ions by the loss of OH from GaClₙ(OH), in the gas", "what_changes": "the number of Cl ligands, n", "about": "These values are gathered from the members' own records, and the series may have further members that aren't given here. A pair of members is compared in the methods that have both. The methods disagree on it if two put it in opposite orders, each by more than any stated margin, and it's otherwise too close to tell if one is within that margin. Signs are counted likewise. A percentage is null where the mean size is within the margin. Agreement between methods doesn't show that they're right.", "quantities": [{"quantity": "the threshold at 0 K of dissociative attachment, with the electron on what is lost, in eV", "methods_and_checks": ["A threshold is the least energy that an electron has to bring for the parts at rest, with no barrier or resonance calculated, and a negative one means that the step gives out energy. Single points in PySCF, in a triple-zeta basis with diffuse functions (quadruple zeta for CCSD(T)), on ωB97X-D3(BJ) structures, with a shared spin–orbit shift and, unless the value is vertical, zero-point energy. A member may never have been made. Each ion has the lowest form that any start reached. Other isomers weren't searched for, and may lie lower. Thresholds of attachment aren't checked against measurements."], "members": [{"member": "e⁻ + Ga(OH) → Ga + OH⁻", "ωB97M-V": 2.95, "PBE0-D3(BJ)": 2.96, "r²SCAN-D4": 3.01, "B2GP-PLYP-D3(BJ)": 2.96, "CCSD(T)": 2.93}, {"member": "e⁻ + GaCl(OH) → GaCl + OH⁻", "ωB97M-V": 0.27, "PBE0-D3(BJ)": 0.46, "r²SCAN-D4": 0.57, "B2GP-PLYP-D3(BJ)": 0.34, "CCSD(T)": 0.28}, {"member": "e⁻ + GaCl2(OH) → GaCl2 + OH⁻", "ωB97M-V": 2.48, "PBE0-D3(BJ)": 2.48, "r²SCAN-D4": 2.46, "B2GP-PLYP-D3(BJ)": 2.5, "CCSD(T)": 2.57}], "agreement": {"margin": 0.05, "all methods": {"on_each_member's_sign": {"agree": 3, "disagree": 0}, "on_each_pair's_order": {"agree": 3, "disagree": 0}}, "PBE0-D3(BJ) against ωB97M-V": {"on_each_member's_sign": {"agree": 3, "disagree": 0}, "on_each_pair's_order": {"agree": 3, "disagree": 0}, "mean_difference": 0.0667, "mean_absolute_difference_as_percent_of_the_mean_size": 3.5, "mean_absolute_difference_in_changes_between_members_as_percent_of_their_mean_size": 7.1}, "r²SCAN-D4 against ωB97M-V": {"on_each_member's_sign": {"agree": 3, "disagree": 0}, "on_each_pair's_order": {"agree": 3, "disagree": 0}, "mean_difference": 0.113, "mean_absolute_difference_as_percent_of_the_mean_size": 6.7, "mean_absolute_difference_in_changes_between_members_as_percent_of_their_mean_size": 11.9}, "B2GP-PLYP-D3(BJ) against ωB97M-V": {"on_each_member's_sign": {"agree": 3, "disagree": 0}, "on_each_pair's_order": {"agree": 3, "disagree": 0}, "mean_difference": 0.0333, "mean_absolute_difference_as_percent_of_the_mean_size": 1.8, "mean_absolute_difference_in_changes_between_members_as_percent_of_their_mean_size": 2.2}, "CCSD(T) against ωB97M-V": {"on_each_member's_sign": {"agree": 3, "disagree": 0}, "on_each_pair's_order": {"agree": 3, "disagree": 0}, "mean_difference": 0.0267, "mean_absolute_difference_as_percent_of_the_mean_size": 2.1, "mean_absolute_difference_in_changes_between_members_as_percent_of_their_mean_size": 4.1}}}, {"quantity": "the threshold at 0 K of dissociative ionisation, in eV", "methods_and_checks": ["A threshold is the least energy that an electron has to bring for the parts at rest, with no barrier or resonance calculated, and a negative one means that the step gives out energy. Single points in PySCF, in a triple-zeta basis with diffuse functions (quadruple zeta for CCSD(T)), on ωB97X-D3(BJ) structures, with a shared spin–orbit shift and, unless the value is vertical, zero-point energy. A member may never have been made. Each ion has the lowest form that any start reached. Other isomers weren't searched for, and may lie lower. The check that follows covers only the members that are marked as within it. On 16 measured thresholds of dissociative ionisation (of halomethanes, three hydrides and three carbonyls), ωB97M-V is off by a mean of 0.25 eV (2.1%), which passes the limit of 3% that was set beforehand, as do its trends."], "members": [{"member": "e⁻ + Ga(OH) → Ga⁺ + OH + 2 e⁻", "ωB97M-V": 10.57, "PBE0-D3(BJ)": 10.58, "r²SCAN-D4": 10.78, "B2GP-PLYP-D3(BJ)": 10.65, "CCSD(T)": 10.68}, {"member": "e⁻ + GaCl(OH) → GaCl⁺ + OH + 2 e⁻", "ωB97M-V": 11.9, "PBE0-D3(BJ)": 11.85, "r²SCAN-D4": 12.02, "B2GP-PLYP-D3(BJ)": 11.92, "CCSD(T)": 12.0}, {"member": "e⁻ + GaCl2(OH) → GaCl2⁺ + OH + 2 e⁻", "ωB97M-V": 12.31, "PBE0-D3(BJ)": 12.24, "r²SCAN-D4": 12.35, "B2GP-PLYP-D3(BJ)": 12.35, "CCSD(T)": 12.47}], "agreement": {"margin": 0.05, "all methods": {"on_each_member's_sign": {"agree": 3, "disagree": 0}, "on_each_pair's_order": {"agree": 3, "disagree": 0}}, "PBE0-D3(BJ) against ωB97M-V": {"on_each_member's_sign": {"agree": 3, "disagree": 0}, "on_each_pair's_order": {"agree": 3, "disagree": 0}, "mean_difference": -0.0367, "mean_absolute_difference_as_percent_of_the_mean_size": 0.4, "mean_absolute_difference_in_changes_between_members_as_percent_of_their_mean_size": 4.6}, "r²SCAN-D4 against ωB97M-V": {"on_each_member's_sign": {"agree": 3, "disagree": 0}, "on_each_pair's_order": {"agree": 3, "disagree": 0}, "mean_difference": 0.123, "mean_absolute_difference_as_percent_of_the_mean_size": 1.1, "mean_absolute_difference_in_changes_between_members_as_percent_of_their_mean_size": 9.8}, "B2GP-PLYP-D3(BJ) against ωB97M-V": {"on_each_member's_sign": {"agree": 3, "disagree": 0}, "on_each_pair's_order": {"agree": 3, "disagree": 0}, "mean_difference": 0.0467, "mean_absolute_difference_as_percent_of_the_mean_size": 0.4, "mean_absolute_difference_in_changes_between_members_as_percent_of_their_mean_size": 3.4}, "CCSD(T) against ωB97M-V": {"on_each_member's_sign": {"agree": 3, "disagree": 0}, "on_each_pair's_order": {"agree": 3, "disagree": 0}, "mean_difference": 0.123, "mean_absolute_difference_as_percent_of_the_mean_size": 1.1, "mean_absolute_difference_in_changes_between_members_as_percent_of_their_mean_size": 3.4}}}, {"quantity": "the threshold at 0 K of dissociative attachment, with the electron on what remains, in eV", "methods_and_checks": ["A threshold is the least energy that an electron has to bring for the parts at rest, with no barrier or resonance calculated, and a negative one means that the step gives out energy. Single points in PySCF, in a triple-zeta basis with diffuse functions (quadruple zeta for CCSD(T)), on ωB97X-D3(BJ) structures, with a shared spin–orbit shift and, unless the value is vertical, zero-point energy. A member may never have been made. Each ion has the lowest form that any start reached. Other isomers weren't searched for, and may lie lower. Thresholds of attachment aren't checked against measurements."], "members": [{"member": "e⁻ + Ga(OH) → Ga⁻ + OH", "note": "One determinant may give only part of the spin–orbit lowering of the free Ga⁻, so thresholds that produce it may be too high.", "ωB97M-V": 4.48, "PBE0-D3(BJ)": 4.21, "r²SCAN-D4": 4.2, "B2GP-PLYP-D3(BJ)": 4.53, "CCSD(T)": 4.46}, {"member": "e⁻ + GaCl(OH) → GaCl⁻ + OH", "ωB97M-V": 1.82, "PBE0-D3(BJ)": 1.77, "r²SCAN-D4": 1.86, "B2GP-PLYP-D3(BJ)": 1.91, "CCSD(T)": 1.88}, {"member": "e⁻ + GaCl2(OH) → GaCl2⁻ + OH", "ωB97M-V": 1.07, "PBE0-D3(BJ)": 1.08, "r²SCAN-D4": 1.14, "B2GP-PLYP-D3(BJ)": 1.21, "CCSD(T)": 1.25}], "agreement": {"margin": 0.05, "all methods": {"on_each_member's_sign": {"agree": 3, "disagree": 0}, "on_each_pair's_order": {"agree": 3, "disagree": 0}}, "PBE0-D3(BJ) against ωB97M-V": {"on_each_member's_sign": {"agree": 3, "disagree": 0}, "on_each_pair's_order": {"agree": 3, "disagree": 0}, "mean_difference": -0.103, "mean_absolute_difference_as_percent_of_the_mean_size": 4.5, "mean_absolute_difference_in_changes_between_members_as_percent_of_their_mean_size": 8.2}, "r²SCAN-D4 against ωB97M-V": {"on_each_member's_sign": {"agree": 3, "disagree": 0}, "on_each_pair's_order": {"agree": 3, "disagree": 0}, "mean_difference": -0.0567, "mean_absolute_difference_as_percent_of_the_mean_size": 5.3, "mean_absolute_difference_in_changes_between_members_as_percent_of_their_mean_size": 10.3}, "B2GP-PLYP-D3(BJ) against ωB97M-V": {"on_each_member's_sign": {"agree": 3, "disagree": 0}, "on_each_pair's_order": {"agree": 3, "disagree": 0}, "mean_difference": 0.0933, "mean_absolute_difference_as_percent_of_the_mean_size": 3.8, "mean_absolute_difference_in_changes_between_members_as_percent_of_their_mean_size": 2.6}, "CCSD(T) against ωB97M-V": {"on_each_member's_sign": {"agree": 3, "disagree": 0}, "on_each_pair's_order": {"agree": 3, "disagree": 0}, "mean_difference": 0.0733, "mean_absolute_difference_as_percent_of_the_mean_size": 3.5, "mean_absolute_difference_in_changes_between_members_as_percent_of_their_mean_size": 5.9}}}]}